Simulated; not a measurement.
{"formula": "InGa7N8", "space_group": "Cm", "property": "vacancy", "of": {"defect": "In vacancy", "charge": 0}, "method": {"name": "r²SCAN supercell, relaxed in a fixed cell", "program": "dft", "known_error": "In 25 pure metals the vacancy's energy was 0.3 eV from the measured one on average and up to 1.1 eV off, and five vacancies other than O's in compounds with a gap were 0.2 to 1.1 eV too low; no alloy or metallic compound was checked, and of magnetic compounds only two oxides, whose O vacancies were 0.3 and 0.9 eV too high."}, "notes": ["It is in a supercell of 64 atoms that repeats every 10.0 Å.", "In the compound the chemical potential of In is at most its element's, and wherever it is lower, the vacancy costs less by as much.", "Only the neutral defect was calculated, though in a crystal with a gap a charged one may cost less.", "The remaining notes are on the crystal's structure and ground state.", "The gap in r²SCAN is typically 20 to 30% too narrow, by our tests."], "structure": {"cell": {"a": 10.509, "b": 6.455, "c": 7.669, "beta": 133.15}, "sites": [["In", "2a", 0, 0, 0], ["Ga", "2a", 0.0865, 0, 0.6668], ["Ga", "2a", 0.501, 0, 0.0054], ["Ga", "2a", 0.578, 0, 0.6665], ["Ga", "4b", 0.2498, 0.2524, 0.5026], ["Ga", "4b", 0.3363, 0.2496, 0.1729], ["N", "2a", 0.2018, 0, 0.0009], ["N", "2a", 0.2747, 0, 0.6686], ["N", "2a", 0.69, 0, 0.0039], ["N", "2a", 0.7544, 0, 0.6489], ["N", "4b", 0.0246, 0.2636, 0.1807], ["N", "4b", 0.4376, 0.2522, 0.5038]], "relaxed_in": "r²SCAN", "starting_structure": "an ordered model of a disordered alloy, made by putting other elements into a structure from the Materials Project or the Crystallography Open Database and relaxing it with the learned potential PET-OMat"}, "values": {"formation_energy_with_its_atom_put_in_its_element_eV": 5.81, "the_same_with_no_atom_moved_eV": 6.09, "element_as": "tetragonal In (space group I4/mmm)", "change_of_net_moment_muB": 3.0}, "ground_state": {"method": "r²SCAN", "program": "dft", "energy_above_hull_meV_per_atom": 30, "magnetic_order": "none"}, "notes_on_the_results": {"notes": ["Relaxing moves the nearest atoms: 4 N by 0.01 Å outwards on average.", "The crystal's gap in r²SCAN is 1.87 eV, and the vacancy leaves 3.0 empty states in it, about 1.1 eV above the valence band.", "A learned potential (PET-OMat) gave DFT its first guess, and found no other low minimum by pushing the atoms around this vacancy. Four further starting structures for DFT had a new bond between two of the vacancy's anions. Those gave no clearly lower form. Also relaxed: the same site from a starting structure with bonded anions, 1.33 eV higher (its largest move is N's 1.08 Å, its shortest new contact is N–N at 1.36 Å and its highest filled level lies about 0.9 eV above the valence band); the same site from a starting structure with bonded anions, 1.59 eV higher (its largest move is N's 1.11 Å, its shortest new contact is N–N at 1.36 Å and its highest filled level lies about 1.0 eV above the valence band)."]}, "run_times": {"this_property": ["The learned potential PET-OMat, relaxations of a supercell with a vacancy (63 atoms, 1 defect position): 45 s on 16 vCPUs (AMD EPYC).", "r²SCAN relaxation in a fixed cell, 11 runs (2×2×2 k-mesh): from 16 s (63 atoms, 4 steps) to 56 s (63 atoms, 9 steps) on 16 vCPUs (AMD EPYC), summing to 7.0 min.", "r²SCAN single point, 15 runs (63 atoms, spin-polarised): from 23 s (2×2×2 k-mesh) to 48 s (3×3×3 k-mesh) on 16 vCPUs (AMD EPYC), summing to 8.0 min.", "r²SCAN single point, 2 runs (16 atoms): 9 s (32 k-points) and 24 s (108 k-points) on 4 vCPUs (AMD EPYC).", "Together these used 4.2 vCPU-hours.", "Its runs, timed or not, include those on the perfect crystal, but not any shared ones behind its element's energy."]}}